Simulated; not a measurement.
{"fragment": "Pt(CH2)", "formula": "PtCH2", "face": "Pt(111)", "about": "Part of a network of reactions for the thermal atomic layer deposition of Pt on itself. The slab was cut from the crystal at rev-vdW-DF2's lattice (a = 3.954 Å), and is 6.8 Å thick, with its lowest 50% of atoms held. In rev-vdW-DF2's tests of this slab with Cl, CO and an adatom, a finer k-mesh than the energies' moved an energy of adsorption by up to 0.02 eV (1.5%), a wider cell (where the site was the same) by 0.03 eV (1.7%), and more held layers by 0.04 eV (2.7%), where the percentages are of those energies' mean size.", "method": "Plane-wave PAW DFT. rev-vdW-DF2 made the structures and vibrations, from starts that learned potentials proposed, and r²SCAN+rVV10, optB88-vdW and RPBE are single points on those structures. optB88-vdW is close kin to rev-vdW-DF2, so their agreement shows little, and RPBE has no dispersion, so it binds large fragments too weakly. A star marks what is adsorbed. Each fragment is alone in its cell on a clean face, where a film that grows is crowded and rough. Energies are electronic, with no zero-point energy unless they say so. The slab is Pt76, with its lowest 38 atoms held, in a cell of 1.29 nm² by 22.5 Å, with a dipole correction. Its k-mesh is 2×2 shifted for structures and 3×3 shifted for energies, which are extrapolated from a Gaussian smearing of 0.2 eV. Each energy had a search for lower electronic states. rev-vdW-DF2's also tested for a magnet, and the other methods have spin only where it found one. Free molecules and solids were relaxed in rev-vdW-DF2 too, in cells and meshes of their own, and each method has one cutoff for them and the slab. Atoms count as bonded within 1.22 times the sum of their covalent radii plus 0.1 Å, and hollows of different stacking aren't told apart. Wavenumbers are with the slab held still, so by the reduced mass the stretch of a bond to one of its atoms is too low, by up to about half where that atom is much the lighter.", "search": "The learned potential PET-MAD relaxed 40 starts, which were made by docking it at random sites. It then tried 16 changes to the lowest. Another learned potential relaxed 96 more starts. DFT relaxed 2 of the proposed structures.", "known_errors": ["Against 9 binding energies of H, O and small molecules on Ru, Rh and Ir, derived from measurements, the mean absolute error was 0.33 eV (29% of the mean size) in rev-vdW-DF2, 0.49 (43%) in r²SCAN+rVV10, 0.33 (29%) in optB88-vdW and 0.29 (25%) in RPBE. In rev-vdW-DF2, all of them were too strong. RPBE's error is mostly that of NH₃ and two alkanes, which it binds too weakly or not at all. In rev-vdW-DF2, 7 differences between them of over 0.2 eV (0.61 on average) were 25% off, and 100% had the right sign. So rev-vdW-DF2 missed our pass mark (0.2 eV and 25%, with differences under 50% off and 85% right in sign). Trends between faces are barely tested. No measured case had a halogen, a precursor or a large ligand, or was on Mo or a compound.", "In all 26 whole reactions that were checked against tabulated enthalpies (of metal halides, carbonyls and RuO₄), all four methods put the way from the gaseous precursor to the film too far uphill, by a mean 1.6 to 1.9 eV a molecule (47% to 57% of the mean size). Their spread doesn't show this error, and how it's shared among the steps is unknown.", "A random 75 early fragments were searched again, about three times as hard and from another seed. In rev-vdW-DF2 that found a state over 0.1 eV lower (3% of a mean formation energy) in 6 of them, by at most 0.8 eV. The larger ones among them had had about 50 to 65 starts on PET-MAD, where later ones have 112."], "formation_energy_eV": {"reaction": "Pt(solid) + CH4(g) → Pt(CH2)* + H2(g)", "rev-vdW-DF2": 1.62, "r²SCAN+rVV10": 1.56, "optB88-vdW": 1.59, "RPBE": 1.9, "range": "0.34 eV, 20% of their mean size (0.06 eV without RPBE)", "signs": "agree"}, "in_rev-vdW-DF2": {"bonded": "Pt to 3 Pt; C to 1 Pt", "bonds_to_the_slab_Å": {"Pt1–Pt(s)": [2.56, 2.56, 2.86], "C2–Pt(s)": [2.02]}, "own_bonds_Å": {"Pt1–C2": 1.97, "C2–H3": 1.1, "C2–H4": 1.1}, "bader_charge_e": 0.06, "bader_charges_e": {"Pt1": 0.08, "C2": -0.14, "H3": 0.06, "H4": 0.06}, "work_function_eV": {"clean": 5.95, "with_it": 5.45}, "d_band_centre_of_the_bonded_atoms_when_clean_eV": -2.18, "largest_move_of_a_slab_atom_Å": 0.25, "wavenumbers_cm-1": "44 88 122 124 494 588 694 740 909 1311 2911 3001", "poses_and_their_eV_above_it_on_the_structures_mesh": [["Pt to 3 Pt; C to 1 Pt", 0.0], ["Pt to 3 Pt; C to 1 Pt", 0.07]], "structure_Å": "Pt1 0.00 0.00 1.98; C2 -0.78 -1.80 2.22; H3 -1.77 -1.75 2.70; H4 -0.07 -2.48 2.71; Pt(s) -0.89 -2.07 0.22; Pt(s) -1.30 0.93 -0.03; Pt(s) 1.56 -0.32 -0.03"}, "run_times": ["a search for a fragment's poses with the learned potential PET-MAD (80 atoms): 124 s on 16 vCPUs (AMD EPYC).", "relaxations with a learned potential, and not DFT (80 atoms): 10 s on one shared H100.", "rev-vdW-DF2 relaxation of a slab, 3 runs (76 to 80 atoms): 85 to 333 s each on 16 vCPUs (Intel Xeon).", "rev-vdW-DF2 single point on a slab, with a search for lower electronic states, 3 runs (76 to 80 atoms): 46 to 1,572 s each on 16 vCPUs (AMD EPYC, Intel Xeon).", "r²SCAN+rVV10 single point on a slab, with a search for lower electronic states, 2 runs (76 to 80 atoms): 208 to 215 s each on 16 vCPUs (AMD EPYC).", "optB88-vdW single point on a slab, with a search for lower electronic states, 2 runs (76 to 80 atoms): 71 to 82 s each on 16 vCPUs (AMD EPYC).", "RPBE single point on a slab, with a search for lower electronic states, 2 runs (76 to 80 atoms): 78 to 126 s each on 16 vCPUs (AMD EPYC, Intel Xeon).", "rev-vdW-DF2 force constants of an adsorbate by finite differences in the DFT code (80 atoms): 483 s on 16 vCPUs (AMD EPYC)."]}